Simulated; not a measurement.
{"formula": "MnPd3Zn2", "space_group": "P4/mmm", "property": "plasma frequency and Fermi velocity", "method": {"name": "r²SCAN", "program": "The DFT code and BoltzTraP2 26.3.1", "known_error": "In our tests on 28 metals, its plasma frequencies missed the measured ones by 13% in the median and were mostly too high, most of all in the magnets Fe and FeSn, at 1.7 and 2.6 times the measured."}, "notes": ["BoltzTraP2 interpolated the bands from 765 irreducible k-points. The sums over the Fermi surface are at 300 K, without spin–orbit coupling. The plasma frequency is Drude's, unscreened. All electrons are taken to have one mean free path λ, which isn't calculated. Correlations that make electrons heavier are left out.", "These are the figures of the magnetic order that is given, and can change much with that order.", "The remaining notes are on the crystal's structure and ground state.", "r²SCAN can give a metal moments that are too large, or that the real one lacks, and can choose the wrong order."], "structure": {"cell": {"a": 2.888, "c": 10.215}, "sites": [["Mn", "1a", 0, 0, 0], ["Pd", "1d", 0.5, 0.5, 0.5], ["Pd", "2h", 0.5, 0.5, 0.1751], ["Zn", "2g", 0, 0, 0.337]], "relaxed_in": "r²SCAN", "starting_structure": "a calculated one from the Alexandria database"}, "values": {"plasma_frequency_eV": 4.11, "rms_fermi_velocity_1e5_m_per_s": 6.59, "resistivity_times_mean_free_path_1e-16_ohm_m2": 20.5, "lowest_plasma_frequency_eV": 3.94, "highest_plasma_frequency_eV": 4.43, "resistivity_times_mean_free_path_along_best_axis_1e-16_ohm_m2": 17.5, "resistivity_times_mean_free_path_along_worst_axis_1e-16_ohm_m2": 22.4}, "ground_state": {"method": "r²SCAN", "program": "dft", "energy_above_hull_meV_per_atom": 2, "magnetic_order": "antiferromagnetic"}, "notes_on_the_results": {"notes": ["The plasma frequency is 3.94 eV in the ab plane and 4.43 along c, with a root mean square of 4.11. On their own k-mesh, these sums have 0.21 states per eV and atom at the Fermi level.", "The resistivity times λ is 22.4 × 10⁻¹⁶ Ω m² in the ab plane and 17.5 along c, with a harmonic mean of 20.5."]}, "run_times": {"this_property": ["r²SCAN single point with band energies, 8 runs (12 atoms, 576 k-points, spin-polarised): from 18 s (bands at 56 k-points) to 58 s (bands at 320 k-points) on 16 vCPUs (AMD EPYC), summing to 5.0 min.", "BoltzTraP2, band interpolation and Boltzmann transport, 4 runs (12 atoms, 16 bands): from 12 s (56 irreducible k-points) to 20 s (765 irreducible k-points) on 4 vCPUs (Intel Xeon), summing to 60 s.", "Together these used 85 vCPU-minutes."]}}